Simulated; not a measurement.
{"formula": "PtF5", "space_group": "C2/c", "property": "relaxed structure and formation energy", "method": {"name": "r²SCAN+rVV10", "program": "our DFT code", "known_error": "On crystals of molecules or chains in our tests, it missed measured formation enthalpies by 0.07 eV per atom and volumes by 3% on average; but in 131 F-rich crystals, r²SCAN+rVV10, mostly without a U, made every volume smaller than the measured one, by 6% on average. Its competing phases and elements may have used any of our builds. Put on one zero, their energies agreed within 0.13 meV per atom in nine of ten, but about one magnetic run in fifty ended in another state."}, "notes": ["The values with spin–orbit coupling rest on a further run, with no atom moved and the spins started along c. All the others leave it out. In our tests on six compounds, our DFT code and VASP differed by 0.01 eV per atom on average in the coupling's effect on the formation energy.", "The hull is built from a list of measured and predicted phases of these elements, in the same method. Most of those were relaxed by a learned potential and then loosely by DFT, which in a few left the potential's cell as it was.", "In our tests the cohesive energies of 22 transition metals missed by 0.4 eV per atom on average, and a compound carries its elements' errors in proportion.", "A label such as F1 counts that element's sites, in the structure's order.", "The formation energy is relative to fcc Pt and F₂ molecules.", "Its gap is called direct or indirect in the zone of the magnetic cell, which is twice as large as the crystal's primitive cell and folds its bands.", "Without a U, the gap in r²SCAN+rVV10 of a compound with moments on an open d shell can be several times too narrow.", "The magnetic orders were compared without spin–orbit coupling, which is strong on Pt, and can change which is lowest.", "r²SCAN+rVV10 can choose the wrong magnetic order, or give one to a crystal that really has none."], "structure": {"cell": {"a": 9.4, "b": 4.832, "c": 7.105, "beta": 112.1}, "sites": [["Pt", "4a", 0, 0, 0], ["F", "4e", 0, 0.178, 0.25], ["F", "8f", 0.0933, 0.319, 0.9492], ["F", "8f", 0.1943, 0.1494, 0.6447]], "relaxed_in": "r²SCAN+rVV10", "before_relaxation": {"source": "a calculated one from the Alexandria database", "space_group": "C2/c", "cell": {"a": 9.971, "b": 5.397, "c": 7.269, "beta": 111.49}, "sites": [["Pt", "4a", 0, 0, 0], ["F", "4e", 0, 0.159, 0.25], ["F", "8f", 0.0848, 0.2979, 0.9517], ["F", "8f", 0.1878, 0.1314, 0.6381]]}}, "values": {"formation_energy_eV_per_atom": -1.321, "energy_above_hull_meV_per_atom": 15, "cohesive_energy_eV_per_atom": 3.08, "band_gap_eV": 0.57, "gap_is_direct": true, "least_direct_gap_eV": 0.57, "density_g_per_cm3": 6.44, "volume_Å3_per_atom": 12.46, "magnetic_order": "antiferromagnetic", "kind_of_order_is_decided_in_this_method": true, "net_moment_μB_per_formula_unit": 0.0, "formation_energy_with_spin_orbit_eV_per_atom": -1.354, "band_gap_with_spin_orbit_eV": 0.48, "dimensions_of_bonding": 1, "is_polar": false, "nearest_neighbours_Å": {"Pt–F": 1.87}, "neighbours": {"Pt": "6 F (4 at 1.87 and 2 at 1.97 Å) [PtF₆ octahedron]", "F1": "2 Pt at 1.97 Å (128° apart)", "F2": "1 Pt at 1.87 Å", "F3": "1 Pt at 1.87 Å"}, "shortest_distances_of_other_pairs_Å": {"Pt–Pt": 3.55}, "lowest_mixture_of_other_formulas": [{"formula": "PtF6", "space_group": "Pnma", "share_of_atoms": 0.583, "formation_energy_eV_per_atom": -1.25, "structure_is_from": "the Materials Project"}, {"formula": "PtF4", "space_group": "Fdd2", "share_of_atoms": 0.417, "formation_energy_eV_per_atom": -1.458, "structure_is_from": "the Materials Project"}], "energy_above_that_mixture_meV_per_atom": 15}, "measured": ["Measured on PtF5 (P21/c): volume 14.00 Å³/atom (293 K, diffraction)."], "notes_on_the_results": {"notes": ["DFT reaches this structure both by itself and after a learned potential has taken the relaxation's first steps. No distortion of lower symmetry was looked for, except any that an order of spins or orbitals brings, so the crystal may be unstable against one.", "Through its 6 F, Pt shares corners with 2 Pt (Pt–F–Pt 128°).", "The strongest bonds, judged by their lengths, form chains, and the shortest contact between those is F–F at 2.76 Å.", "Another structure of this formula, one from the Materials Project in space group P2_1/c, lies 11 meV per atom below the crystal. That structure has a formation energy of −1.332 eV per atom and 12.5 Å³ per atom, and is listed with 48 atoms in its primitive cell. On its own mesh of k-points, that structure's gap is zero in r²SCAN+rVV10 (a full calculation may find another magnetic order, and a gap that differs by about 1 eV)."]}, "run_times": {"relaxation_and_ground_state": ["The learned potential PET-MAD, first guess at the structure, which DFT may not use (12 atoms): 22 s on 4 vCPUs (Intel Xeon).", "Our DFT code, r²SCAN+rVV10 single point, 3 runs (12 atoms): from 7 s (120 k-points, light settings) to 14 s (60 k-points, spin-polarised) on 4 vCPUs (AMD EPYC), summing to 34 s.", "Our DFT code, r²SCAN+rVV10 single point, 20 runs (spin-polarised): from 6 s (12 atoms, 120 k-points, light settings) to 18 s (24 atoms, 90 k-points, light settings) on 16 vCPUs (AMD EPYC), summing to 3.2 min.", "Our DFT code, r²SCAN+rVV10 relaxation, 7 runs (spin-polarised): from 7 s (12 atoms, 72 k-points, 2 steps) to 29 s (24 atoms, 144 k-points, 5 steps) on 16 vCPUs (AMD EPYC), summing to 1.9 min.", "Our DFT code, r²SCAN+rVV10 single point with band energies, 3 runs (24 atoms, spin-polarised): from 8 s (50 k-points, bands at 13 k-points) to 36 s (144 k-points, bands at 148 k-points) on 16 vCPUs (AMD EPYC), summing to 58 s.", "Our DFT code, r²SCAN+rVV10+SOC single point with band energies (24 atoms, 50 k-points, bands at 13 k-points): 34 s on 16 vCPUs (AMD EPYC).", "Together these used 1.8 vCPU-hours."]}}